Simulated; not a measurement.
{"formula": "C14H6N4O7", "space_group": "P2_1", "property": "orbital make-up of the electronic states", "method": {"name": "r²SCAN+rVV10, with Löwdin's projections of the states", "program": "our DFT code", "known_error": "In our tests on 61 crystals, our DFT code and VASP agreed within 0.05 eV on a centre and 1 point on a share nine times in ten, but another choice of orbitals often changes a share by 10 to 60% of itself, and typically moves a centre by 0.1 eV, or by 0.3 for an early metal's d and 0.7 for a metal's p."}, "notes": ["Our DFT code projects the states on free atoms' orbitals, made orthogonal by Löwdin's method, and our own script averages over energy, so counts and shares are approximate.", "A shell's centre is the mean energy of the middle 80% of its filled states, over all its element's atoms, and its marks are the means around their 10% and 90% points. Its count includes its share of the bonds, so a formally empty shell has one too.", "What a shell has below the lowest energy that is counted, as in the 2s bands of N, O and F, is left out, so its count can be short.", "Energies are from the valence-band top, and states are counted down to −12 eV. A shell may have gaps between its marks, so its centre is a mean and needn't be a level. Weight in a distant band can pull a mark far out, and the centre too.", "The shares of the highest filled and the lowest empty state are means over any states that are degenerate with them. Those within 0.3 eV can differ, since a flatter band nearby can outweigh that state.", "The rest of the states lies in shells that aren't named, such as most elements' outer s, or in no orbital, as between the atoms."], "caution": "The crystal's structure or ground state is in some doubt; see the notes after the results.", "values": {"filled_shells": {"C 2p": {"electrons_per_atom": 2.6, "centre_eV": -4.93, "lower_mark_eV": -9.8, "upper_mark_eV": -0.8}, "H 1s": {"electrons_per_atom": 0.7, "centre_eV": -5.2, "lower_mark_eV": -9.3, "upper_mark_eV": -2.3}, "O 2p": {"electrons_per_atom": 4.3, "centre_eV": -3.9, "lower_mark_eV": -8.3, "upper_mark_eV": -1.1}, "N 2p": {"electrons_per_atom": 2.5, "centre_eV": -5.61, "lower_mark_eV": -9.4, "upper_mark_eV": -1.6}}, "shares_within_0.3_eV_of_the_valence_band_top_percent": {"C 2p": 48, "O 2p": 47, "N 2p": 1, "the rest": 4}, "shares_within_0.3_eV_of_the_conduction_band_bottom_percent": {"C 2p": 40, "O 2p": 32, "N 2p": 26, "the rest": 2}, "shares_of_the_highest_filled_state_percent": {"O 2p": 62, "C 2p": 31, "N 2p": 1, "H 1s": 1, "the rest": 5}, "shares_of_the_lowest_empty_state_percent": {"C 2p": 40, "O 2p": 32, "N 2p": 26, "the rest": 2}}, "structure": {"cell": {"a": 8.636, "b": 7.371, "c": 10.409, "beta": 99.28}, "sites": [["C", "2a", 0.0047, 0, 0.2635], ["C", "2a", 0.0109, 0.3487, 0.6575], ["C", "2a", 0.0794, 0.6625, 0.9575], ["C", "2a", 0.0956, 0.8228, 0.4555], ["C", "2a", 0.1119, 0.5306, 0.8522], ["C", "2a", 0.1261, 0.1255, 0.3002], ["C", "2a", 0.2147, 0.9496, 0.4925], ["C", "2a", 0.2224, 0.7512, 0.0355], ["C", "2a", 0.2291, 0.1012, 0.4157], ["C", "2a", 0.285, 0.6876, 0.1614], ["C", "2a", 0.2904, 0.9067, -0.0009], ["C", "2a", 0.4037, 0.7829, 0.2472], ["C", "2a", 0.4027, 1.0098, 0.082], ["C", "2a", 0.4565, 0.9518, 0.2052], ["H", "2a", 0.0868, 0.7044, 0.5156], ["H", "2a", 0.1059, 0.2537, 0.6866], ["H", "2a", 0.1369, 0.2435, 0.2407], ["H", "2a", 0.2965, 0.929, 0.5817], ["H", "2a", 0.3204, 0.2001, 0.447], ["H", "2a", 0.4426, 0.1372, 0.0476], ["O", "2a", 0.0444, 0.1772, 0.0036], ["O", "2a", 0.1229, 0.9054, 0.8039], ["O", "2a", 0.2382, 0.4532, 0.8788], ["O", "2a", 0.3218, 0.0884, 0.8256], ["O", "2a", 0.3478, 0.5366, 0.3342], ["O", "2a", 0.365, 0.4951, 0.61], ["O", "2a", 0.4147, 0.7208, 0.7446], ["N", "2a", 0.2415, 0.9732, 0.8666], ["N", "2a", 0.2526, 0.5352, 0.218], ["N", "2a", 0.4326, 0.5641, 0.71], ["N", "2a", 0.4411, 0.6872, 0.3546]], "relaxed_in": "r²SCAN+rVV10", "starting_structure": "a measured one from the Crystallography Open Database"}, "ground_state": {"method": "r²SCAN+rVV10", "program": "our DFT code", "energy_above_hull_meV_per_atom": 572, "magnetic_order": "none"}, "notes_on_the_results": {"notes": ["The remaining notes are on the crystal's structure and ground state.", "Its volume ends 6% smaller than in the measured structure from which it began. The calculation leaves out thermal and zero-point expansion.", "In our tests on crystals of molecules, so narrow a gap in r²SCAN+rVV10 was typically 25 to 40% narrower than HSE06's, which may itself be too narrow."]}, "run_times": {"this_property": ["Our DFT code, r²SCAN+rVV10 single point with density of states (62 atoms, 36 k-points, 336-point k-mesh for the density of states): 7.4 min on 16 vCPUs (Intel Xeon)."]}}